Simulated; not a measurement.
{"conductor": "CuAl2 (θ phase)", "boundary": "(332)[1-10] symmetric tilt boundary", "disorientation_deg": 61, "series": ["The resistance of grain boundaries in CuAl2 (θ phase): symmetric tilt about [1-10]", "The resistance of grain boundaries in CuAl2 (θ phase): twins by 180° about the boundary's normal", "The resistance of the (332)[1-10] symmetric tilt boundary in θ phase conductors"], "method": "Landauer transmission at zero bias between two semi-infinite perfect crystals, from plane-wave PAW DFT in our DFT code, in r²SCAN, PBEsol and LAK (the meta-GGA of Lebeda, Aschebrock and Kümmel), all on one structure. The junction's potential comes from a slab of 234 atoms, with about 15 Å or more of each crystal, k-points that span 38 Å or more, a Gaussian smearing of 0.1 eV and no search for lower electronic states. The program then solved that slab again with Fermi–Dirac occupations at 300 K, on k-points that it chose for an error of 1% in the resistance (49 inequivalent ones in r²SCAN, where the table of runs counts the first run's). Each crystal's potential comes from a bulk run of its own. The plane waves fade out smoothly around 450 eV in r²SCAN, 360 eV in PBEsol and 570 eV in LAK. The conductance per area, G, is averaged over the electrons' energies at 300 K, with the atoms at rest, and is summed over 460 inequivalent k-points in r²SCAN, which the program refined. With G₁ and G₂ the perfect crystals' ballistic conductances, the specific resistance is 1/G − (1/G₁ + 1/G₂)/2, a formula that takes the arriving electrons' directions to be randomised. 1 fΩ m² is 10⁻¹⁵ Ω m².", "structure_found_by": "The clean boundary is flat, ordered and at 0 K. 592 trials on interatomic potentials, ranked by the learned potential PET-MAD, proposed its forms, at the crystal's own composition. r²SCAN relaxed the best in a periodic bicrystal, whose boundaries are about 12 Å apart, and this is the lowest that ended soundly, or the simplest that ties with it. It was then set between two perfect crystals at r²SCAN's lattice, which were held at the offset of that bicrystal's grains, and r²SCAN relaxed the 18 Å between them again, in a slab with about 7 Å or more of each.", "tests": "On 15 ordered grain boundaries in 11 conductors, 25 Å of each crystal in the slab changed the resistance by at most 0.5%. Relaxing a region about 10 Å thicker around each of those boundaries changed its resistance by at most 2%. As a second code, SIESTA with TBtrans repeated 200 of our smaller ordered boundaries in PBEsol, on the same structures and by the same formula. Of those, 95 had a guest, and 183 were drawn at random. It gave no result on 2 more. Our DFT code's whole resistance differed from SIESTA's by a median 1.3%, and by at most 20%.", "lab_check": "We found no usable measurement of the resistance of a boundary or fault in such a compound. On elemental metals' clean boundaries this method missed its lab check, as in earlier studies, since real polycrystals resisted up to several times as much.", "doubts": ["Some of these results are doubtful; see the notes after them."], "results": {"r²SCAN": {"specific_resistance_fOhm_m2": 0.464, "conductance_per_fOhm_m2": 0.6618, "perfect_crystal's_ballistic_conductance_per_fOhm_m2": 0.955, "percent_of_channels_reflected": 30.7, "program's_estimate_of_the_k_sum's_error_in_the_conductance_percent": 0.6}, "PBEsol": {"specific_resistance_fOhm_m2": 0.408, "conductance_per_fOhm_m2": 0.7045, "perfect_crystal's_ballistic_conductance_per_fOhm_m2": 0.988, "percent_of_channels_reflected": 28.7, "program's_estimate_of_the_k_sum's_error_in_the_conductance_percent": 0.6}, "LAK": {"specific_resistance_fOhm_m2": 0.479, "conductance_per_fOhm_m2": 0.6463, "perfect_crystal's_ballistic_conductance_per_fOhm_m2": 0.936, "percent_of_channels_reflected": 31.0, "program's_estimate_of_the_k_sum's_error_in_the_conductance_percent": 0.5}}, "range_across_methods_as_percent_of_their_mean": 15.8, "resistivity_that_one_such_boundary_across_a_line_every_10_nm_would_add_uOhm_cm": {"r²SCAN": 4.64, "PBEsol": 4.08, "LAK": 4.79}, "copper_calculated_likewise": {"boundary": "Σ5 (210)[001] symmetric tilt boundary", "specific_resistance_fOhm_m2": {"r²SCAN": 0.142, "PBEsol": 0.14, "LAK": 0.146}, "this_boundary's_over_that": {"r²SCAN": 3.3, "PBEsol": 2.9, "LAK": 3.3}}, "the_boundary": {"about": "In r²SCAN, for the clean boundary in the periodic bicrystal. A bond joins unlike atoms within 3.2 Å. An atom is disturbed if its neighbours lie, as a root mean square, over a tenth of the shortest bond from their places in either grain. So small an energy is sensitive to the k-points. ", "lattice_constants_A": [6.001, 6.001, 4.8], "energy_J_m2": 0.221, "excess_volume_A3_per_A2": 0.11, "repeat's_area_A2": 70.9, "the_boundary's_plane_is": "a mirror", "disturbed_atoms_per_nm2": 31.0, "net_bonds_missing_per_nm2": 5.6, "shortest_distances_A": {"bicrystal": {"Al–Al": 2.67, "Al–Cu": 2.51, "Cu–Cu": 2.4}, "bulk": {"Al–Al": 2.7, "Al–Cu": 2.56, "Cu–Cu": 2.4}}}, "its_electrons": {"method": "r²SCAN", "percent_reflected_at_0.15_eV_below_the_Fermi_level_at_it_and_0.15_eV_above": [31, 30, 31], "least_and_most_Bader_charge_e": {"between_the_crystals": {"Al": [0.52, 1.34], "Cu": [-2.2, -1.64]}, "in_the_lower_crystal": {"Al": 1.06, "Cu": -2.11}}}, "structure": {"repeat_in_the_plane_A": [[8.4873, 0.0, 0.0], [0.0, 8.3572, 0.0]], "lower_crystal": {"fills_the_heights_below_A": 3.103, "vectors_A": [[0.0, 8.3572, 0.0], [-8.4873, 0.0, 0.0], [4.2436, -2.0675, 1.2186]], "atoms_A": [["Cu", 6.365, 2.067, 4.93], ["Cu", 6.365, 0.0, 6.149], ["Al", 4.244, 4.865, 7.313], ["Al", 8.487, 1.425, 6.203], ["Al", 7.136, 4.179, 6.149], ["Al", 5.595, 2.111, 7.368]]}, "atoms_between_A": [["Al", 0.0, 2.731, 3.64], ["Al", 1.353, 8.313, 3.702], ["Cu", 6.361, 4.137, 3.706], ["Al", 7.135, 8.313, 3.702], ["Cu", 2.127, 4.137, 3.706], ["Al", 0.0, 5.559, 3.762], ["Al", 4.244, 0.646, 4.882], ["Al", 5.594, 6.25, 4.925], ["Cu", 2.112, 2.064, 4.913], ["Al", 2.893, 6.25, 4.925], ["Cu", 6.375, 2.064, 4.913], ["Al", 4.244, 3.481, 4.971], ["Al", 0.0, 6.933, 6.092], ["Al", 7.133, 4.177, 6.133], ["Al", 1.355, 4.177, 6.133], ["Cu", 6.374, 0.003, 6.143], ["Cu", 2.113, 0.003, 6.143], ["Al", 0.0, 1.428, 6.201], ["Al", 4.244, 4.869, 7.295], ["Al", 5.594, 2.102, 7.354], ["Al", 2.893, 2.102, 7.354], ["Cu", 6.358, 6.292, 7.361], ["Cu", 2.13, 6.292, 7.361], ["Al", 4.244, 7.726, 7.416], ["Al", 0.0, 2.801, 8.518], ["Cu", 6.345, 4.205, 8.547], ["Cu", 2.143, 4.205, 8.547], ["Al", 0.0, 5.61, 8.585], ["Al", 1.362, 0.031, 8.602], ["Al", 7.125, 0.031, 8.602], ["Al", 4.244, 0.724, 9.772], ["Cu", 6.34, 2.147, 9.817], ["Cu", 2.147, 2.147, 9.817], ["Al", 2.895, 6.31, 9.823], ["Al", 5.592, 6.31, 9.823], ["Al", 4.244, 3.607, 9.897], ["Al", 0.0, 6.938, 10.901], ["Al", 7.126, 4.254, 10.94], ["Al", 1.361, 4.254, 10.94], ["Al", 0.0, 1.495, 10.958], ["Cu", 6.364, 0.038, 11.031], ["Cu", 2.124, 0.038, 11.031], ["Al", 4.244, 4.922, 12.298], ["Al", 5.656, 2.203, 12.298], ["Al", 2.832, 2.203, 12.298], ["Al", 4.244, 7.716, 12.298], ["Cu", 2.074, 6.265, 12.298], ["Cu", 6.413, 6.265, 12.298], ["Cu", 2.124, 0.038, 13.565], ["Cu", 6.364, 0.038, 13.565], ["Al", 0.0, 1.495, 13.638], ["Al", 7.126, 4.254, 13.656], ["Al", 1.361, 4.254, 13.656], ["Al", 0.0, 6.938, 13.695], ["Al", 4.244, 3.607, 14.699], ["Al", 5.592, 6.31, 14.774], ["Al", 2.895, 6.31, 14.774], ["Cu", 6.34, 2.147, 14.779], ["Cu", 2.147, 2.147, 14.779], ["Al", 4.244, 0.724, 14.824], ["Al", 7.125, 0.031, 15.995], ["Al", 1.362, 0.031, 15.995], ["Al", 0.0, 5.61, 16.011], ["Cu", 6.345, 4.205, 16.049], ["Cu", 2.143, 4.205, 16.049], ["Al", 0.0, 2.801, 16.078], ["Al", 4.244, 7.726, 17.18], ["Cu", 2.13, 6.292, 17.235], ["Cu", 6.358, 6.292, 17.235], ["Al", 5.594, 2.102, 17.242], ["Al", 2.893, 2.102, 17.242], ["Al", 4.244, 4.869, 17.301], ["Al", 0.0, 1.428, 18.395], ["Al", 1.355, 4.177, 18.463], ["Al", 7.133, 4.177, 18.463], ["Cu", 2.113, 0.003, 18.453], ["Cu", 6.374, 0.003, 18.453], ["Al", 0.0, 6.933, 18.504], ["Al", 4.244, 3.481, 19.625], ["Al", 2.893, 6.25, 19.671], ["Cu", 6.375, 2.064, 19.683], ["Al", 5.594, 6.25, 19.671], ["Cu", 2.112, 2.064, 19.683], ["Al", 4.244, 0.646, 19.714], ["Al", 0.0, 5.559, 20.834], ["Al", 7.135, 8.313, 20.894], ["Cu", 2.127, 4.137, 20.89], ["Al", 1.353, 8.313, 20.894], ["Cu", 6.361, 4.137, 20.89], ["Al", 0.0, 2.731, 20.956]], "upper_crystal": {"fills_the_heights_above_A": 21.494, "vectors_A": [[0.0, -8.3572, 0.0], [8.4873, 0.0, 0.0], [-4.2436, 2.0675, 1.2186]], "atoms_A": [["Cu", 2.122, 6.29, 17.228], ["Cu", 2.122, 8.357, 18.447], ["Al", 4.244, 3.492, 19.611], ["Al", 0.0, 6.932, 18.501], ["Al", 1.351, 4.179, 18.447], ["Al", 2.892, 6.246, 19.666]]}}, "notes_on_the_results": {"doubts": ["Its disturbed atoms lie in separate layers, or spread over more than 9 Å, so it may include a fault beside the named boundary, and its values are those of the whole.", "In the transmission's longer slab r²SCAN leaves a force of 0.11 eV/Å on a relaxed atom."]}, "run_times": ["r²SCAN relaxation between two leads, in our DFT code (162 atoms): 11 s on one H200.", "r²SCAN transmission in our DFT code (234 atoms): 206 s on one H200.", "PBEsol transmission in our DFT code (234 atoms): 145 s on one H200.", "LAK transmission in our DFT code (234 atoms): 300 s on one H200."]}